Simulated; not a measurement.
{"formula": "Ce2SnO2", "space_group": "I4/mmm", "property": "a calculation that gave no result", "of": {"calculation": "magnetocrystalline anisotropy", "settings": {"functional": "r2SCAN", "self-consistent": false}}, "method": {"name": "magnetocrystalline anisotropy, for the crystal as relaxed in r²SCAN", "program": "dft"}, "notes": ["The remaining notes are on the crystal's structure and ground state.", "r²SCAN leaves the 4f electron of trivalent Ce at the Fermi level, which can make an insulator a metal. A partly filled 4f shell has several states in r²SCAN, and a calculation can end in one that is up to 0.1 eV per atom above the lowest.", "Without a U, r²SCAN can turn an insulating oxide or halide with moments into a metal.", "r²SCAN can give a metal moments that are too large, or that the real one lacks, and can choose the wrong order."], "structure": {"cell": {"a": 3.964, "c": 13.681}, "sites": [["Ce", "4e", 0, 0, 0.3387], ["Sn", "2a", 0, 0, 0], ["O", "4d", 0, 0.5, 0.25]], "relaxed_in": "r²SCAN", "starting_structure": "a calculated one, made by putting other elements into a structure from the Materials Project or the Crystallography Open Database and relaxing it with the learned potential PET-OMat"}, "ground_state": {"method": "r²SCAN", "program": "dft", "energy_above_hull_meV_per_atom": 0, "magnetic_order": "antiferromagnetic"}, "notes_on_the_results": {"notes": ["The anisotropy is not settled, since the spins' response to spin–orbit coupling could not be solved."]}, "run_times": {"this_calculation": ["r²SCAN single point with force-theorem magnetic anisotropy, stopped by an error (5 atoms, 512 k-points, spin-polarised): 54 s on 16 vCPUs (Intel Xeon)."]}}